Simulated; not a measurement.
{"formula": "LaMgB12", "space_group": "P4/mmm", "property": "relaxed structure and formation energy", "method": {"name": "r²SCAN", "program": "dft", "known_error": "On alloys and other crystals with few anions or none in our tests, it missed measured formation enthalpies by 0.05 eV per atom and volumes by 1.5% on average. Its competing phases and elements may have used any of our builds. Put on one zero, their energies agreed within 0.13 meV per atom in nine of ten, but about one magnetic run in fifty ended in another state."}, "notes": ["A learned potential took the relaxation's first steps, and DFT finished it. No distortion of lower symmetry was looked for, except any that an order of spins or orbitals brings, so the crystal may be unstable against one.", "The hull is built from a list of measured and predicted phases of these elements, in the same method. Most of those were relaxed by a learned potential and then loosely by DFT, which in a few left the potential's cell as it was.", "The states at the Fermi level are averaged over about 0.1 eV.", "A label such as B1 counts that element's sites, in the structure's order.", "The formation energy is relative to double hcp La, hcp Mg and α-rhombohedral B.", "Our list of phases has no other structure of this formula, so none was compared."], "values": {"formation_energy_eV_per_atom": -0.319, "energy_above_hull_meV_per_atom": 76, "cohesive_energy_eV_per_atom": 6.03, "band_gap_eV": 0.0, "states_at_fermi_level_per_eV_per_atom": 0.08, "unenhanced_sommerfeld_coefficient_mJ_per_K2_per_mol_of_atoms": 0.19, "density_g_per_cm3": 3.46, "volume_Å3_per_atom": 10.04, "magnetic_order": "none", "dimensions_of_bonding": 3, "is_polar": false, "nearest_neighbours_Å": {"B–B": 1.64, "Mg–B": 3.02, "La–B": 3.03}, "neighbours": {"La": "24 B (8 at 3.03 and 16 at 3.05 Å)", "Mg": "24 B (16 at 3.02 and 8 at 3.03 Å)", "B1": "5 B (1 at 1.67 and 4 at 1.76 Å) and 4 La at 3.03 Å", "B2": "5 B (1 at 1.64 and 4 at 1.74 Å) and 4 Mg at 3.03 Å", "B3": "5 B at 1.65 to 1.76 Å, 2 Mg at 3.02 Å and 2 La at 3.05 Å"}, "lowest_mixture_of_other_formulas": [{"formula": "LaB6", "space_group": "Pm-3m", "share_of_atoms": 0.5, "formation_energy_eV_per_atom": -0.628, "structure_is_from": "the Materials Project"}, {"formula": "MgB7", "space_group": "Imma", "share_of_atoms": 0.381, "formation_energy_eV_per_atom": -0.16, "structure_is_from": "the Materials Project"}, {"formula": "MgB4", "space_group": "Pnma", "share_of_atoms": 0.119, "formation_energy_eV_per_atom": -0.174, "structure_is_from": "the Materials Project"}], "energy_above_that_mixture_meV_per_atom": 76}, "structure": {"cell": {"a": 4.123, "c": 8.267}, "sites": [["La", "1a", 0, 0, 0], ["Mg", "1b", 0, 0, 0.5], ["B", "2h", 0.5, 0.5, 0.1013], ["B", "2h", 0.5, 0.5, 0.4009], ["B", "8t", 0.2004, 0.5, 0.2528]], "relaxed_in": "r²SCAN", "before_relaxation": {"source": "a calculated one from the Alexandria database", "space_group": "P4/mmm", "cell": {"a": 4.132, "c": 8.28}, "sites": [["La", "1a", 0, 0, 0], ["Mg", "1b", 0, 0, 0.5], ["B", "2h", 0.5, 0.5, 0.1009], ["B", "2h", 0.5, 0.5, 0.4007], ["B", "8t", 0.2002, 0.5, 0.2522]]}}, "notes_on_the_results": {"notes": ["The relaxed crystal is itself among the listed phases, one built by analogy with a form of SrLaB₁₂.", "No moments survive from a start with parallel spins."]}, "run_times": {"relaxation_and_ground_state": ["The learned potential PET-MAD, first guess at the structure, which DFT may not use (14 atoms): 16 s on 4 vCPUs (AMD EPYC).", "r²SCAN single point, 3 runs (14 atoms): from 5 s (216 k-points, light settings) to 8 s (216 k-points, spin-polarised, light settings) on 4 vCPUs (Intel Xeon), summing to 21 s.", "r²SCAN relaxation, 2 runs (14 atoms): 8 s (576 k-points, 4 steps) and 9 s (294 k-points, 7 steps) on 16 vCPUs (Intel Xeon).", "r²SCAN single point with band energies (14 atoms, 294 k-points, bands at 160 k-points): 4 s on 16 vCPUs (AMD EPYC).", "Together these used 8.1 vCPU-minutes."]}}